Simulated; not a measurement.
{"formula": "La2O2(SO4)", "space_group": "C2/c", "property": "point defect", "of": {"defect": "La vacancy"}, "method": {"name": "HSE06 supercell at one k-point, with the atoms held where r²SCAN left them after a search in PBEsol, and corrected for its size", "program": "VASP 6.6.1, with our DFT code for the band gap and the permittivities, and pydefect 0.10.1 for the correction", "known_error": "This sort of defect wasn't checked systematically, but donors' levels deeper than 0.1 eV were 0.3 eV from measured ones on average, and anion vacancies' 0.5 eV."}, "notes": ["Charges from +3 to −3 were calculated, in a supercell of 72 atoms whose images lie 9.6 Å apart. There, at one mean-value k-point, away from Γ, VASP relaxed 56 defect structures with PBEsol, and then, with r²SCAN, the best at each charge that the defect held. A relaxation stops, often at its first step in the second functional, once it is predicted to gain under 4 meV more in the first or 8 meV in the second, and that gain is counted. One that runs out of steps may have up to 50 meV left. The size correction (after Kumagai and Oba) uses a static permittivity of 10.3 to 17.3 by axis.", "VASP then ran HSE06 on six of the defect's structures and on the perfect cell, with the atoms held. Those are the states that were stable in r²SCAN or might become so, and the hybrid hasn't tested any other charge. The valence-band top is the perfect cell's highest level, moved by r²SCAN's step from its k-point to the true top, and the gap of 6.8 eV is HSE06's by our DFT code.", "Only the nearest neighbours are listed, so longer bonds may be left out.", "The remaining notes are on the crystal's structure and ground state.", "The gap in r²SCAN is typically 20 to 30% too narrow, by our tests."], "caution": "Some of these results are doubtful; see the notes after them.", "values": {"host_band_gap_eV": 6.79, "stable_charges": null, "transition_levels": [{"charges": "+2/+1", "above_valence_band_eV": 1.3, "below_conduction_band_eV": 5.49}, {"charges": "+1/0", "above_valence_band_eV": 1.44, "below_conduction_band_eV": 5.36}, {"charges": "0/-3", "above_valence_band_eV": null, "below_conduction_band_eV": null}]}, "structure": {"cell": {"a": 14.409, "b": 4.288, "c": 8.389, "beta": 107.05}, "sites": [["La", "8f", 0.1673, 0.0057, 0.0836], ["S", "4e", 0, 0.442, 0.25], ["O", "8f", 0.001, 0.2387, 0.3941], ["O", "8f", 0.0888, 0.3657, 0.7931], ["O", "8f", 0.2473, 0.4869, 0.6236]], "relaxed_in": "r²SCAN", "starting_structure": "a calculated one from the Materials Project"}, "ground_state": {"method": "r²SCAN", "program": "our DFT code", "energy_above_hull_meV_per_atom": 0, "magnetic_order": "none"}, "notes_on_the_results": {"notes": ["The study in r²SCAN has these doubts. The closed shell at a charge of −1 came out unstable beside a stable open one, from whose structure it wasn't started. So a lower form or spin of it may have been missed, and its energy and levels aren't settled. The hybrid ran only on its structures, so a level beside a charge of −1 isn't settled here either.", "As the Fermi level rises through the gap, the defect's charge seems to go from +2 to +1, then 0, then −3. (+2/+1) lies 1.30 eV above the valence-band top and 5.49 eV below the conduction-band bottom. (+1/0) lies 1.44 eV above the valence-band top and 5.36 eV below the conduction-band bottom. (0/−3) isn't settled, and came out 1.99 eV above the valence-band top and 4.80 eV below the conduction-band bottom. It takes more than one electron at once (negative U), and there the charge −1 lies 0.23 eV higher and −2 lies 0.12 eV higher.", "Counting from the valence-band top, the study from r²SCAN's energies, in the same gap, has (+2/+1) at 1.33 eV; (+1/0) at 1.37 eV; (0/−3) at 1.91 eV. Not all of that study's levels are settled.", "At a charge of −3, its 8 nearest O (at first 2.38 to 2.84 Å away) move by 0.1 to 0.4 Å outwards. At a charge of 0, with one unpaired electron and 96% of the atoms' spin on two O, one O atom nearby moves 1.3 Å, and then has 1 O at 1.34 Å. At a charge of +1, one O atom nearby moves 2.9 Å, into the empty site, and then has 2 O at 1.47 Å. At a charge of +2, with one unpaired electron and 97% of the atoms' spin on three O, one O atom nearby moves 2.9 Å, into the empty site, and then has 2 O at 1.36 Å.", "At a charge of +2, HSE06 leaves a force of 1.1 eV/Å, net of any in the perfect cell, on an atom, so that state might gain up to some tenths of an eV by relaxing.", "At a charge of +3 at least one starting structure didn't settle, or rearranged the whole cell, and is left out. At a charge of −1 or above, the vacancy's holes can bond the anions around it in many ways. So further starting structures brought those anions together, or moved one towards the empty site. The most promising new structures, if any, were also relaxed in r²SCAN, and count where it finds them clearly lower. A still lower one isn't ruled out. Much of the conduction-band bottom lies on La, whose 4f levels r²SCAN misplaces, so the defect's levels are less sure than usual.", "The charge +1 is stable by only 0.07 eV, which is within this method's error, so it may not be stable at all. HSE06 often makes so wide a gap too narrow, by a few tenths of an eV or, in the widest, by over 2 eV, so levels may lie further from one edge or both than is given, and one just inside the true gap may be missed."]}, "run_times": {"this_property": ["Our DFT code, r²SCAN single point (18 atoms, 36 k-points): 9 s on 4 vCPUs (AMD EPYC).", "Our DFT code, HSE06 single point with band energies (18 atoms, 30 k-points, bands at 3 k-points): 90 s on 16 vCPUs (AMD EPYC).", "Our DFT code, r²SCAN single point with band energies (18 atoms, 80 k-points, bands at 4 k-points): 16 s on 4 vCPUs (AMD EPYC).", "Our DFT code, r²SCAN DFPT Γ-point phonons, permittivity and Born charges with their ground state (18 atoms, 36 k-points, further k-points of its own for the field's response): 34 s on 16 vCPUs (AMD EPYC).", "pydefect, finite-size charge corrections, 71 runs: 2 to 6 s each on 4 vCPUs, summing to 3.3 min.", "Its runs, timed or not, include those on the perfect crystal, and the semilocal search for the defect's structures."]}}